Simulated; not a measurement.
{"formula": "La2Mg3Sn4", "space_group": "Cmce", "property": "relaxed structure and formation energy", "method": {"name": "r²SCAN", "program": "dft", "known_error": "On alloys and other crystals with few anions or none in our tests, it missed measured formation enthalpies by 0.05 eV per atom and volumes by 1.5% on average. Its competing phases and elements may have used any of our builds. Put on one zero, their energies agreed within 0.13 meV per atom in nine of ten, but about one magnetic run in fifty ended in another state."}, "notes": ["A learned potential took the relaxation's first steps, and DFT finished it. No distortion of lower symmetry was looked for, except any that an order of spins or orbitals brings, so the crystal may be unstable against one.", "The values with spin–orbit coupling rest on a further run, with no atom moved. All the others leave it out.", "The hull is built from a list of measured and predicted phases of these elements, in the same method. Most of those were relaxed by a learned potential and then loosely by DFT, which in a few left the potential's cell as it was.", "The states at the Fermi level are averaged over about 0.1 eV.", "A label such as Mg1 counts that element's sites, in the structure's order.", "The formation energy is relative to double hcp La, hcp Mg and grey Sn.", "Our list of phases has no other structure of this formula, so none was compared.", "r²SCAN puts grey tin, the reference for Sn, about 0.1 eV per atom too far below white tin, the metal (against the real difference in Mehl et al., arXiv:2010.07168). So a metal's formation energy can be about 0.1 eV too high for each Sn atom, as our fit to measured intermetallics also finds, with a wide scatter. That changes its energy above the hull only where elemental Sn is a competing phase."], "structure": {"cell": {"a": 6.489, "b": 16.924, "c": 8.721}, "sites": [["La", "8f", 0, 0.1147, 0.4171], ["Mg", "4a", 0, 0, 0], ["Mg", "8e", 0.25, 0.286, 0.25], ["Sn", "8e", 0.25, 0.4542, 0.25], ["Sn", "8f", 0, 0.1858, 0.0501]], "relaxed_in": "r²SCAN", "before_relaxation": {"source": "a calculated one from the Alexandria database", "space_group": "Cmce", "cell": {"a": 6.533, "b": 16.9, "c": 8.707}, "sites": [["La", "8f", 0, 0.1136, 0.4161], ["Mg", "4a", 0, 0, 0], ["Mg", "8e", 0.25, 0.2839, 0.25], ["Sn", "8e", 0.25, 0.4534, 0.25], ["Sn", "8f", 0, 0.184, 0.0473]]}}, "values": {"formation_energy_eV_per_atom": -0.572, "energy_above_hull_meV_per_atom": 33, "cohesive_energy_eV_per_atom": 3.46, "band_gap_eV": 0.0, "states_at_fermi_level_per_eV_per_atom": 0.41, "unenhanced_sommerfeld_coefficient_mJ_per_K2_per_mol_of_atoms": 0.98, "density_g_per_cm3": 5.72, "volume_Å3_per_atom": 26.61, "magnetic_order": "none", "formation_energy_with_spin_orbit_eV_per_atom": -0.576, "band_gap_with_spin_orbit_eV": 0.0, "states_at_fermi_level_with_spin_orbit_per_eV_per_atom": 0.4, "dimensions_of_bonding": 3, "is_polar": false, "nearest_neighbours_Å": {"Mg–Sn": 2.83, "La–Sn": 3.42}, "neighbours": {"La": "8 Sn at 3.42 to 3.57 Å, 7 Mg at 3.63 to 4.12 Å and 1 La at 4.14 Å", "Mg1": "6 Sn (4 at 2.83 and 2 at 3.17 Å) and 4 La at 3.85 Å", "Mg2": "5 Sn (1 at 2.85, 2 at 2.92 and 2 at 3.12 Å), 2 Mg at 3.24 Å and 4 La (2 at 3.63 and 2 at 3.73 Å)", "Sn1": "3 Mg (2 at 2.83 and 1 at 2.85 Å), 2 Sn at 3.24 Å and 4 La (2 at 3.48 and 2 at 3.52 Å)", "Sn2": "5 Mg (2 at 2.92, 2 at 3.12 and 1 at 3.17 Å) and 4 La (1 at 3.42, 2 at 3.47 and 1 at 3.57 Å)"}, "lowest_mixture_of_other_formulas": [{"formula": "La4Mg5Sn6", "space_group": "Cmc2_1", "share_of_atoms": 0.606, "formation_energy_eV_per_atom": -0.69, "structure_is_from": "Alexandria"}, {"formula": "La2Mg3Sn6", "space_group": "Cmcm", "share_of_atoms": 0.333, "formation_energy_eV_per_atom": -0.512, "structure_is_by_analogy": true}, {"formula": "Mg2Sn", "space_group": "Fm-3m", "share_of_atoms": 0.061, "formation_energy_eV_per_atom": -0.26, "structure_is_from": "the Materials Project"}], "energy_above_that_mixture_meV_per_atom": 33}, "notes_on_the_results": {"notes": ["The relaxed crystal is itself among the listed phases, one from Alexandria.", "No lower state came from starting with parallel or opposed spins."]}, "run_times": {"relaxation_and_ground_state": ["The learned potential PET-MAD, first guess at the structure, which DFT may not use (18 atoms): 9 s on 4 vCPUs (Intel Xeon).", "r²SCAN single point, 9 runs: from 19 s (18 atoms, 80 k-points, light settings) to 2.1 min (18 atoms, 80 k-points, spin-polarised, light settings) on 4 vCPUs, summing to 8.8 min.", "r²SCAN single point (36 atoms, 40 k-points, spin-polarised, light settings): 62 s on 16 vCPUs (Intel Xeon).", "r²SCAN relaxation, 2 runs (18 atoms): 80 s (192 k-points, 4 steps) and 91 s (96 k-points, 6 steps) on 4 vCPUs (Intel Xeon).", "r²SCAN single point with band energies (18 atoms, 96 k-points, bands at 100 k-points): 31 s on 16 vCPUs (Intel Xeon 6975P-C).", "r²SCAN single point with density of states (18 atoms, 48 k-points, 384-point k-mesh for the density of states): 91 s on 4 vCPUs (Intel Xeon Platinum 8488C).", "r²SCAN+SOC single point with density of states (18 atoms, 48 k-points, 384-point k-mesh for the density of states): 5 s on one H100 GPU.", "Together these used 78 vCPU-minutes and 5 s of an H100."]}}